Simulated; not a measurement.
{"formula": "BaPdPtGa2", "space_group": "P4/nmm", "property": "Bader charges", "method": {"name": "r²SCAN, with Bader's analysis of the density", "program": "our DFT code", "known_error": "In our tests on over 100 crystals, our DFT code's and VASP's mean charges of an element differed by 0.01 e in the median, and by about 0.3 e at most, in perchlorates, where our DFT code's match a calculation with all the electrons."}, "notes": ["Sites are numbered by element in the order of the structure's list, and are given only where an element's atoms differ by 0.05 e or more.", "A Bader charge is not an oxidation state: in a salt it's usually smaller, and in an alloy it also counts how the atoms share the space.", "Our own script averages the atoms' charges, and gives any maximum of the density on a bond between two like atoms of a non-metal or metalloid to those atoms.", "Electrons between the atoms, as in an electride, count as an atom's unless the density has a maximum there.", "The values leave out spin–orbit coupling."], "structure": {"origin_choice": 2, "cell": {"a": 4.533, "c": 10.254}, "sites": [["Ba", "2c", 0.25, 0.25, 0.2461], ["Pd", "2a", 0.75, 0.25, 0], ["Pt", "2c", 0.25, 0.25, 0.6242], ["Ga", "2b", 0.75, 0.25, 0.5], ["Ga", "2c", 0.25, 0.25, 0.8825]], "relaxed_in": "r²SCAN", "starting_structure": "a calculated one from the Open Quantum Materials Database"}, "values": {"mean_charges_e": {"Ba": 1.29, "Pd": -0.71, "Pt": -1.33, "Ga": 0.37}, "charges_of_unlike_sites_e": {"Ga1": 0.47, "Ga2": 0.28}, "mean_basin_volumes_Å3": {"Ba": 24.2, "Pd": 21.7, "Pt": 27.3, "Ga": 16.0}}, "ground_state": {"method": "r²SCAN", "program": "our DFT code", "energy_above_hull_meV_per_atom": 19, "magnetic_order": "none"}, "run_times": {"this_property": ["Our DFT code, r²SCAN single point with Bader charges (10 atoms, 432 k-points): 31 s on 4 vCPUs (AMD EPYC)."]}}